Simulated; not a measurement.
{"formula": "MgNiAl4O8", "space_group": "R3m", "property": "relaxed structure and formation energy", "method": {"name": "r²SCAN+U (U = 2.4 eV on Ni)", "program": "dft", "known_error": "On oxides and halides with a U in our tests, it missed measured formation enthalpies by 0.03 eV per atom and volumes by 1% on average. Its competing phases and elements may have used any of our builds. Put on one zero, their energies agreed within 0.13 meV per atom in nine of ten, but about one magnetic run in fifty ended in another state."}, "notes": ["A learned potential took the relaxation's first steps, and DFT finished it. No distortion of lower symmetry was looked for, except any that an order of spins or orbitals brings, so the crystal may be unstable against one.", "The hull is built from a list of measured and predicted phases of these elements, in the same method. Most of those were relaxed by a learned potential and then loosely by DFT, which in a few left the potential's cell as it was.", "The energies of the metals with a U, and of O₂, F₂ and Cl₂, each have a shift that is fitted to measured formation enthalpies.", "A label such as Al1 counts that element's sites, in the structure's order.", "The formation energy is relative to hcp Mg, Ni's fitted energy, fcc Al and O₂'s fitted energy.", "Our list of phases has no other structure of this formula, so none was compared.", "Its gap is called direct or indirect in the zone of the magnetic cell, which is twice as large as the crystal's primitive cell and folds its bands.", "In our tests on oxides of divalent Mn or Ni, the gap in r²SCAN with a U was mostly too narrow, by up to 1.8 eV.", "r²SCAN+U can choose the wrong magnetic order, or give one to a crystal that really has none."], "structure": {"cell": {"a": 5.691, "c": 14.063}, "sites": [["Mg", "3a", 0, 0, 0], ["Ni", "3a", 0, 0, 0.3759], ["Al", "3a", 0, 0, 0.7565], ["Al", "9b", 0.1624, 0.8376, 0.2114], ["O", "3a", 0, 0, 0.1376], ["O", "3a", 0, 0, 0.6229], ["O", "9b", 0.1612, 0.8388, 0.4693], ["O", "9b", 0.1797, 0.8203, 0.9494]], "relaxed_in": "r²SCAN+U (U = 2.4 eV on Ni)", "before_relaxation": {"source": "a calculated one from the Alexandria database", "space_group": "R3m", "cell": {"a": 5.747, "c": 14.19}, "sites": [["Mg", "3a", 0, 0, 0], ["Ni", "3a", 0, 0, 0.376], ["Al", "3a", 0, 0, 0.757], ["Al", "9b", 0.1622, 0.8378, 0.2117], ["O", "3a", 0, 0, 0.1377], ["O", "3a", 0, 0, 0.6234], ["O", "9b", 0.161, 0.839, 0.4693], ["O", "9b", 0.1799, 0.8201, 0.9496]]}}, "values": {"formation_energy_eV_per_atom": -3.03, "energy_above_hull_meV_per_atom": 36, "band_gap_eV": 4.22, "gap_is_direct": true, "least_direct_gap_eV": 4.22, "density_g_per_cm3": 4.03, "volume_Å3_per_atom": 9.39, "magnetic_order": "antiferromagnetic", "kind_of_order_is_decided_in_this_method": true, "net_moment_μB_per_formula_unit": 0.0, "dimensions_of_bonding": 3, "is_polar": true, "nearest_neighbours_Å": {"Al–O": 1.82, "Mg–O": 1.91, "Ni–O": 2.0}, "neighbours": {"Mg": "4 O (3 at 1.91 and 1 at 1.94 Å) [MgO₄ tetrahedron]", "Ni": "6 O (3 at 2.00 and 3 at 2.06 Å) [NiO₆ octahedron, angles 82 to 97°]", "Al1": "4 O (3 at 1.82 and 1 at 1.88 Å) [AlO₄ tetrahedron]", "Al2": "6 O at 1.85 to 2.01 Å [AlO₆ octahedron, angles 85 to 95°]", "O1": "3 Al at 1.91 Å and 1 Mg at 1.94 Å", "O2": "4 Al (1 at 1.88 and 3 at 2.01 Å)", "O3": "3 Al (1 at 1.82 and 2 at 1.95 Å) and 1 Ni at 2.06 Å", "O4": "2 Al at 1.85 Å, 1 Mg at 1.91 Å and 1 Ni at 2.00 Å"}, "shortest_distances_of_other_pairs_Å": {"Al–Al": 2.77, "Ni–Al": 2.81, "Mg–Al": 3.32, "Mg–Ni": 3.34}, "lowest_mixture_of_other_formulas": [{"formula": "MgAl2O4", "space_group": "Fd-3m", "share_of_atoms": 0.5, "formation_energy_eV_per_atom": -3.339, "structure_is_from": "the Materials Project"}, {"formula": "NiAl2O4", "space_group": "P4_122", "share_of_atoms": 0.5, "formation_energy_eV_per_atom": -2.794, "structure_is_from": "OQMD"}], "energy_above_that_mixture_meV_per_atom": 36}, "notes_on_the_results": {"notes": ["Through its 4 O, Mg shares corners with 3 Ni and 9 Al. Through its 6 O, Ni shares edges with 6 Al, and corners with 3 Mg and 3 Al. Through its 4 O, Al1 shares corners with 3 Ni and 9 Al (Al–O–Al 123°). Through its 6 O, Al2 shares edges with 2 Ni and 4 Al, and corners with 3 Mg and 3 Al (Al–O–Al 123°).", "Occupations of the d shells' natural orbitals, out of 1 for each spin, with U = 2.4 eV on Ni: Ni, majority 1.00 × 5 and minority 1.00 × 2, 0.99, 0.16 × 2."]}, "run_times": {"relaxation_and_ground_state": ["The learned potential PET-OMat, first guess at the structure, which DFT may not use (14 atoms): 12 s on 4 vCPUs (AMD EPYC).", "r²SCAN+U single point, 7 runs: from 8 s (14 atoms, 4×4×4 k-mesh, light settings) to 29 s (14 atoms, 7×7×7 k-mesh, spin-polarised) on 4 vCPUs (AMD EPYC), summing to 1.9 min.", "r²SCAN+U single point, 2 runs (spin-polarised): 12 s (14 atoms, 400 k-points) and 21 s (28 atoms, 200 k-points) on 16 vCPUs.", "r²SCAN+U relaxation (14 atoms, 4×4×4 k-mesh, spin-polarised, 6 steps): 17 s on 4 vCPUs (AMD EPYC).", "r²SCAN+U single point with band energies, 2 runs (28 atoms, 200 k-points, spin-polarised): 25 s (bands at 29 k-points) and 26 s (bands at 46 k-points) on 16 vCPUs (AMD EPYC).", "Together these used 32 vCPU-minutes."]}}